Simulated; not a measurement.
{"formula": "NbCrGaC", "space_group": "P-3m1", "property": "plasma frequency and Fermi velocity", "method": {"name": "r²SCAN", "program": "The DFT code and BoltzTraP2 26.3.1", "known_error": "In our tests on 28 metals, its plasma frequencies missed the measured ones by 13% in the median and were mostly too high, most of all in the magnets Fe and FeSn, at 1.7 and 2.6 times the measured."}, "notes": ["BoltzTraP2 interpolated the bands from 552 irreducible k-points. The sums over the Fermi surface are at 300 K, without spin–orbit coupling. The plasma frequency is Drude's, unscreened. All electrons are taken to have one mean free path λ, which isn't calculated. Correlations that make electrons heavier are left out.", "These are the figures of the magnetic order that is given, and can change much with that order.", "The remaining notes are on the crystal's structure and ground state.", "r²SCAN puts the magnetic metals Cr, Fe and Co too low in energy beside many of their compounds, so one that has been made can seem unstable, most of all where that element is among its competing phases.", "r²SCAN can give a metal moments that are too large, or that the real one lacks, and can choose the wrong order."], "values": {"plasma_frequency_eV": 2.93, "rms_fermi_velocity_1e5_m_per_s": 3.42, "resistivity_times_mean_free_path_1e-16_ohm_m2": 20.8, "lowest_plasma_frequency_eV": 1.02, "highest_plasma_frequency_eV": 3.51, "resistivity_times_mean_free_path_along_best_axis_1e-16_ohm_m2": 14.5, "resistivity_times_mean_free_path_along_worst_axis_1e-16_ohm_m2": 145}, "structure": {"cell": {"a": 3.075, "c": 13.09}, "sites": [["Nb", "2d", "1/3", "2/3", 0.0954], ["Cr", "2d", "1/3", "2/3", 0.4244], ["Ga", "2d", "1/3", "2/3", 0.7351], ["C", "1a", 0, 0, 0], ["C", "1b", 0, 0, 0.5]], "relaxed_in": "r²SCAN", "starting_structure": "a calculated one from the Open Quantum Materials Database"}, "ground_state": {"method": "r²SCAN", "program": "dft", "energy_above_hull_meV_per_atom": 55, "magnetic_order": "antiferromagnetic"}, "notes_on_the_results": {"notes": ["The plasma frequency is 3.51 eV in the ab plane and 1.02 along c, with a root mean square of 2.93. On their own k-mesh, these sums have 0.38 states per eV and atom at the Fermi level.", "The resistivity times λ is 14.5 × 10⁻¹⁶ Ω m² in the ab plane and 145 along c, with a harmonic mean of 20.8."]}, "run_times": {"this_property": ["r²SCAN single point with band energies, 5 runs (8 atoms, 972 k-points, spin-polarised): from 17 s (bands at 100 k-points) to 33 s (bands at 552 k-points) on 16 vCPUs (AMD EPYC), summing to 2.2 min.", "BoltzTraP2, band interpolation and Boltzmann transport, 3 runs (8 atoms, 10 bands): from 6 s (100 irreducible k-points) to 8 s (552 irreducible k-points) on 4 vCPUs (AMD EPYC), summing to 20 s.", "Together these used 37 vCPU-minutes."]}}